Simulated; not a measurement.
{"formula": "TiNbS4", "space_group": "C2/m", "property": "electric field gradients and quadrupole couplings", "method": {"name": "r²SCAN+rVV10", "program": "dft", "known_error": "In our tests on 74 crystals, 83 quadrupole couplings of various elements lay typically 10% from the measured ones, and within 25% four times in five, though small ones can be far off."}, "notes": ["The gradients are for atoms at rest. Vzz is the tensor's principal value of largest size. A coupling is the size of eQVzz/h, for the isotope's tabulated quadrupole moment Q (Stone, IAEA, INDC(NDS)-0833, 2021). A site's number counts its element's sites in the structure's order."], "caution": "Some of these results are doubtful; see the notes after them.", "values": {"sites": {"Ti": {"Vzz_1e21_V_per_m2": -2.99, "asymmetry": 0.23, "isotope": "49Ti", "quadrupole_coupling_size_MHz": 17.9, "highest_NQR_line_MHz": 3.81}, "Nb": {"Vzz_1e21_V_per_m2": -5.91, "asymmetry": 0.2, "Vzz_axis": "at 60° to its shortest bond (to S)", "isotope": "93Nb", "quadrupole_coupling_size_MHz": 45.7, "highest_NQR_line_MHz": 7.59}, "S1": {"Vzz_1e21_V_per_m2": -1.38, "asymmetry": 0.32, "isotope": "33S", "quadrupole_coupling_size_MHz": 2.31, "highest_NQR_line_MHz": 1.18}, "S2": {"Vzz_1e21_V_per_m2": -1.48, "asymmetry": 0.38, "isotope": "33S", "quadrupole_coupling_size_MHz": 2.48, "highest_NQR_line_MHz": 1.27}}}, "structure": {"cell": {"a": 13.057, "b": 3.382, "c": 5.877, "beta": 116.57}, "sites": [["Ti", "2a", 0, 0, 0], ["Nb", "2d", 0, 0.5, 0.5], ["S", "4i", 0.1274, 0, 0.7987], ["S", "4i", 0.3753, 0, 0.7129]], "relaxed_in": "r²SCAN+rVV10", "starting_structure": "a calculated one from the Materials Project"}, "ground_state": {"method": "r²SCAN+rVV10", "program": "dft", "energy_above_hull_meV_per_atom": 24, "magnetic_order": "none"}, "notes_on_the_results": {"notes": ["By Löwdin's projections, Nb's d orbitals hold 3.91 electrons, and dxy + dx²−y² − (dxz + dyz)/2 − dz² is −0.08, with z along the axis of Vzz. These counts move charge from anions to cations, so they compare only between sites with like neighbours, and to about 0.03 electron. A positive imbalance makes Vzz more positive, but uneven p orbitals, which aren't counted, often outweigh it.", "At Ti, S1 and S2, a coarser mesh of k-points may change the gradient by up to a quarter, or by 0.04 × 10²¹ V/m² where it is small."]}, "run_times": {"this_property": ["r²SCAN+rVV10 single point with electric field gradients, 2 runs (6 atoms): 9 s (1,568 k-points) and 18 s (3,456 k-points) on 16 vCPUs (AMD EPYC).", "r²SCAN+rVV10 single point (6 atoms, 972 k-points): 10 s on 16 vCPUs (AMD EPYC).", "Together these used 9.9 vCPU-minutes."]}}